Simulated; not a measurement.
{"formula": "MgSiF6·6H2O", "space_group": "P2_1/c", "property": "refractive index and optical absorption", "method": {"name": "r²SCAN+rVV10 by independent particles, moved to HSE06's gap, without excitons, local fields, phonons or spin–orbit coupling", "program": "dft", "known_error": "In our tests on three crystals of molecules or rare-gas atoms the refractive index was 6 to 9% too high, partly because their relaxed cells are denser than the measured ones."}, "notes": ["The onsets rest on HSE06's gap, which is too narrow in such crystals, and leave out excitons, which lower a real edge and so take back much of that error, or reverse it. In our two tests, that gap lay 0.3 and 0.4 eV above the measured edge of absorption.", "The remaining notes are on the crystal's structure and ground state.", "In a crystal of molecules, the gap in r²SCAN+rVV10 was typically 35 to 45% narrower than by G₀W₀ in our tests."], "caution": "The crystal's structure or ground state is in some doubt; see the notes after the results.", "values": {"refractive_index_at_long_wavelengths": 1.36, "electronic_permittivity": 1.86, "refractive_index_at_589_nm": 1.37, "refractive_index_at_589_nm_by_polarisation": {"along b": 1.36, "at 34° from a": 1.36, "at 43° from c": 1.38}, "birefringence_at_long_wavelengths": 0.021, "birefringence_at_589_nm": 0.021, "abbe_number": 110, "onset_of_direct_absorption_at_1_per_μm_eV": 8.11, "onset_above_band_gap_eV": 0.16, "onset_of_direct_absorption_at_10_per_μm_eV": 10.02, "direct_absorption_at_589_nm_per_μm": 0, "efficiency_of_an_ideal_solar_cell_0.5_μm_thick_by_direct_absorption_percent": 0.0}, "measured": ["Measured on MgSiF6(H2O)6 (trigonal): refractive index 1.3439 (at 589 nm, anisotropic crystal).", "Measured on MgSiF6(H2O)6 (phase not stated): refractive index 1.3439 (at 589 nm, in the basal plane, 298 K).", "Measured on MgSiF6(H2O)6 (trigonal): refractive index 1.3439 (at 589 nm)."], "structure": {"cell": {"a": 6.339, "b": 9.304, "c": 8.357, "beta": 98.83}, "sites": [["Mg", "2a", 0, 0, 0], ["H", "4e", 0.0476, 0.07, 0.3216], ["H", "4e", 0.1933, 0.5351, 0.2351], ["H", "4e", 0.251, 0.7376, 0.5282], ["H", "4e", 0.2419, 0.6781, 0.7018], ["H", "4e", 0.275, 0.2213, 0.0184], ["H", "4e", 0.3854, 0.1005, 0.1298], ["Si", "2d", 0.5, 0, 0.5], ["O", "4e", 0.0564, 0.5452, 0.2719], ["O", "4e", 0.1691, 0.6772, 0.5909], ["O", "4e", 0.2792, 0.1179, 0.0353], ["F", "4e", 0.2656, 0.0909, 0.4783], ["F", "4e", 0.3737, 0.6452, 0.9065], ["F", "4e", 0.452, 0.5633, 0.1811]], "relaxed_in": "r²SCAN+rVV10", "starting_structure": "a measured one from the Crystallography Open Database"}, "ground_state": {"method": "r²SCAN+rVV10", "program": "dft", "energy_above_hull_meV_per_atom": 3, "magnetic_order": "none"}, "notes_on_the_results": {"notes": ["Every transition is moved up by 1.44 eV, which makes the least direct gap 7.95 eV, as in HSE06. That is also its band gap.", "The transition across r²SCAN+rVV10's least direct gap, at Γ, is weak: its Kane energy 2|p|²/m is 0.63 eV, as a mean over polarisations. That is summed over the 2 transitions within about 0.03 eV of the lowest. The first transition at that point whose mean Kane energy is 1 eV or more lies 1.94 eV higher.", "Some polarisation reaches 1 per μm at 7.97 eV, and at 8.65 eV all of them do, a spread of 0.68 eV. The first polarisation lies along b and the last at 42° from c, 90° apart.", "The remaining notes are on the crystal's structure and ground state.", "Its volume ends 9% smaller and its cell's a ends 7% shorter than in the measured structure from which it began. The calculation leaves out thermal and zero-point expansion."]}, "run_times": {"this_property": ["HSE06 single point with band energies (52 atoms, 12 k-points, bands at 7 k-points): 38 s on 16 vCPUs (AMD EPYC).", "r²SCAN+rVV10 single point with independent-particle optics (52 atoms, 45 k-points, 240 bands, k·p interpolation between the k-points): 52 s on 16 vCPUs (Intel Xeon).", "r²SCAN+rVV10 single point with independent-particle optics (52 atoms, 45 k-points, 1 k-point for the optics, 95 empty bands): 30 s on 16 vCPUs (Intel Xeon).", "Together these used 32 vCPU-minutes."]}}